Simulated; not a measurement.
{"formula": "Na3TlCl4", "space_group": "Pmmm", "property": "relaxed structure and formation energy", "method": {"name": "r²SCAN+rVV10", "program": "our DFT code"}, "notes": ["A learned potential took the relaxation's first steps, and DFT finished it. No distortion of lower symmetry was looked for, except any that an order of spins or orbitals brings, so the crystal may be unstable against one.", "The values with spin–orbit coupling rest on a further run, with no atom moved. All the others leave it out. In our tests on six compounds, our DFT code and VASP differed by 0.01 eV per atom on average in the coupling's effect on the formation energy.", "The hull is built from a list of measured and predicted phases of these elements, in the same method. Most of those were relaxed by a learned potential and then loosely by DFT, which in a few left the potential's cell as it was.", "Without spin–orbit coupling, which lowers free atoms of Tl, Pb, Bi and Po, the cohesive energy is too high.", "A label such as Na1 counts that element's sites, in the structure's order.", "The formation energy is relative to bcc Na, hcp Tl and Cl₂ molecules.", "Our list of phases has no other structure of this formula, so none was compared.", "Without spin–orbit coupling, the gap in r²SCAN+rVV10 of a halide of Tl or Pb is typically about 10% too narrow.", "With spin–orbit coupling a gap in r²SCAN+rVV10 is usually too narrow, so it needn't be nearer the real one than the gap without."], "structure": {"cell": {"a": 4.017, "b": 5.92, "c": 8.369}, "sites": [["Na", "1a", 0, 0, 0], ["Na", "2t", 0.5, 0.5, 0.2385], ["Tl", "1c", 0, 0, 0.5], ["Cl", "1e", 0, 0.5, 0], ["Cl", "1g", 0, 0.5, 0.5], ["Cl", "2s", 0.5, 0, 0.218]], "relaxed_in": "r²SCAN+rVV10", "before_relaxation": {"source": "a calculated one from the Alexandria database", "space_group": "Pmmm", "cell": {"a": 4.128, "b": 6.042, "c": 8.479}, "sites": [["Na", "1a", 0, 0, 0], ["Na", "2t", 0.5, 0.5, 0.2378], ["Tl", "1c", 0, 0, 0.5], ["Cl", "1e", 0, 0.5, 0], ["Cl", "1g", 0, 0.5, 0.5], ["Cl", "2s", 0.5, 0, 0.2191]]}}, "values": {"formation_energy_eV_per_atom": -1.858, "energy_above_hull_meV_per_atom": 56, "cohesive_energy_eV_per_atom": 3.23, "band_gap_eV": 3.18, "gap_is_direct": false, "least_direct_gap_eV": 3.34, "density_g_per_cm3": 3.46, "volume_Å3_per_atom": 24.88, "magnetic_order": "none", "formation_energy_with_spin_orbit_eV_per_atom": -1.837, "band_gap_with_spin_orbit_eV": 2.93, "least_direct_gap_with_spin_orbit_eV": 3.08, "dimensions_of_bonding": 3, "is_polar": false, "nearest_neighbours_Å": {"Na–Cl": 2.71, "Tl–Cl": 2.96}, "neighbours": {"Na1": "6 Cl (4 at 2.71 and 2 at 2.96 Å) [NaCl₆ octahedron, angles 85 to 95°]", "Na2": "6 Cl (2 at 2.83 and 4 at 2.97 Å) [NaCl₆ octahedron, angles 85 to 92°]", "Tl": "6 Cl (2 at 2.96 and 4 at 3.10 Å) [TlCl₆ octahedron, angles 81 to 99°]", "Cl1": "6 Na (4 at 2.83 and 2 at 2.96 Å)", "Cl2": "2 Tl at 2.96 Å and 4 Na at 2.97 Å", "Cl3": "4 Na (2 at 2.71 and 2 at 2.97 Å) and 2 Tl at 3.10 Å"}, "shortest_distances_of_other_pairs_Å": {"Na–Na": 3.99}, "lowest_mixture_of_other_formulas": [{"formula": "NaCl", "space_group": "Fm-3m", "share_of_atoms": 0.75, "formation_energy_eV_per_atom": -2.147, "structure_is_from": "the Materials Project"}, {"formula": "TlCl", "space_group": "Pm-3m", "share_of_atoms": 0.25, "formation_energy_eV_per_atom": -1.214, "structure_is_from": "the Materials Project"}], "energy_above_that_mixture_meV_per_atom": 56}, "notes_on_the_results": {"notes": ["Through its 6 Cl, Na1 shares edges with 10 Na and 2 Tl, and corners with 2 Na (Na–Cl–Na 180°) and 4 Tl. Through its 6 Cl, Na2 shares edges with 8 Na and 4 Tl, and corners with 6 Na (Na–Cl–Na 173 to 180°). Through its 6 Cl, Tl shares edges with 10 Na and 2 Tl, and corners with 4 Na and 2 Tl (Tl–Cl–Tl 180°).", "The relaxed crystal is itself among the listed phases, one from Alexandria.", "No moments survive from a start with parallel spins.", "The band gap is indirect, from a point near k = (0.14, 0.5, 0.5) to the zone-boundary point k = (0.5, 0.5, 0). The least direct gap lies at the zone-boundary point k = (0.5, 0.5, 0). Here k is in the reciprocal axes of the conventional cell."], "on_the_method": {"known_error": "On compounds with a large volume per atom in our tests, it missed measured formation enthalpies by 0.06 eV per atom and volumes by 1.7% on average. Its competing phases and elements may have used any of our builds. Put on one zero, their energies agreed within 0.13 meV per atom in nine of ten, but about one magnetic run in fifty ended in another state."}}, "run_times": {"relaxation_and_ground_state": ["The learned potential PET-MAD, first guess at the structure, which DFT may not use (8 atoms): 12 s on 4 vCPUs (Intel Xeon).", "Our DFT code, r²SCAN+rVV10 single point, 2 runs (8 atoms): 4 s (36 k-points) and 17 s (48 k-points, spin-polarised) on 4 vCPUs.", "Our DFT code, r²SCAN+rVV10 relaxation (8 atoms, 48 k-points, 6 steps): 11 s on 4 vCPUs (Intel Xeon).", "Our DFT code, r²SCAN+rVV10 relaxation (8 atoms, 210 k-points, 2 steps): 10 s on 16 vCPUs (Intel Xeon).", "Our DFT code, r²SCAN+rVV10 single point with band energies, 2 runs (8 atoms, 48 k-points): 8 s (bands at 89 k-points) and 11 s (bands at 28 k-points) on 4 vCPUs (Intel Xeon).", "Our DFT code, r²SCAN+rVV10+SOC single point with band energies, 2 runs (8 atoms, 36 k-points): 8 s (with a search for the band edges over many further k-points) and 26 s (bands at 13 k-points) on 16 vCPUs (Intel Xeon).", "Together these used 16 vCPU-minutes."]}}